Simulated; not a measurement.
{"formula": "(NH4)2Ni(H2P2O7)2·2H2O", "space_group": "P-1", "property": "relaxed structure and formation energy", "method": {"name": "r²SCAN+U+rVV10 (U = 2.4 eV on Ni)", "program": "dft", "known_error": "On molecular and organic crystals with hydrogen in our tests, none with a Hubbard U, it put 14 formation energies 0.1 eV per atom below their measured enthalpies, and made volumes 5% too small, on average. Its competing phases and elements may have used any of our builds. Put on one zero, their energies agreed within 0.13 meV per atom in nine of ten, but about one magnetic run in fifty ended in another state."}, "notes": ["The hull is built from a list of measured and predicted phases of these elements, in the same method. Most of those were relaxed by a learned potential and then loosely by DFT, which in a few left the potential's cell as it was.", "The energies of the metals with a U, and of O₂, F₂ and Cl₂, each have a shift that is fitted to measured formation enthalpies.", "The formation energy leaves out zero-point energy, which matters with so much hydrogen, and in our tests those of compounds rich in N–H bonds lay 0.06 to 0.19 eV per atom below their measured enthalpies.", "A label such as H1 counts that element's sites, in the structure's order.", "The formation energy is relative to N₂ molecules, H₂ molecules, Ni's fitted energy, black P (measured enthalpies usually start from red P or else from white P, which lies higher) and O₂'s fitted energy.", "Our list of phases has no other structure of this formula, so none was compared.", "In our tests on oxides of divalent Mn or Ni, the gap in r²SCAN with a U was mostly too narrow, by up to 1.8 eV.", "r²SCAN+U+rVV10 can choose the wrong magnetic order, or give one to a crystal that really has none."], "caution": "Some of these results are doubtful; see the notes after them.", "values": {"formation_energy_eV_per_atom": -1.492, "energy_above_hull_meV_per_atom": 0, "band_gap_eV": 4.99, "gap_is_direct": false, "least_direct_gap_eV": 5.06, "density_g_per_cm3": 2.28, "volume_Å3_per_atom": 9.0, "magnetic_order": "ferromagnetic", "kind_of_order_is_decided_in_this_method": false, "net_moment_μB_per_formula_unit": 2.0, "dimensions_of_bonding": 0, "is_polar": false, "nearest_neighbours_Å": {"H–O": 0.98, "N–H": 1.03, "P–O": 1.5, "Ni–O": 2.04}, "neighbours": {"N": "4 H at 1.03 Å", "H1": "1 O at 0.98 Å, facing 1 O at 1.75 Å (O–H···O 179°)", "H2": "1 O at 0.98 Å, facing 1 O at 1.73 Å (O–H···O 172°)", "H3 and H7": "1 O at 1.03 to 1.04 Å, facing 1 O at 1.45 to 1.46 Å (O–H···O 174 to 175°)", "H4, H5, H6 and H8": "1 N at 1.03 Å, facing 1 O at 1.81 to 1.92 Å (N–H···O 167 to 174°)", "Ni": "6 O (2 at 2.04, 2 at 2.06 and 2 at 2.07 Å) [NiO₆ octahedron, angles 87 to 93°]", "P1 and P2": "4 O at 1.50 to 1.61 Å", "O1": "2 H at 0.98 Å (108° apart) and 1 Ni at 2.04 Å", "O2": "2 P at 1.60 and 1.61 Å (130° apart)", "O3 and O7": "1 P at 1.50 to 1.51 Å and 1 Ni at 2.06 to 2.07 Å (P–O–Ni 127 to 135°)", "O4 and O5": "1 H at 1.45 to 1.46 Å (bonded to another atom) and 1 P at 1.50 to 1.51 Å", "O6 and O8": "1 H at 1.03 to 1.04 Å and 1 P at 1.56 Å"}, "lowest_mixture_of_other_formulas": [{"formula": "NH4H2PO4", "space_group": "Fdd2", "share_of_atoms": 0.615, "formation_energy_eV_per_atom": -1.314, "structure_is_from": "the Materials Project"}, {"formula": "NiH2P2O7", "space_group": "P2_1/c", "share_of_atoms": 0.205, "formation_energy_eV_per_atom": -1.933}, {"formula": "Ni(H2PO4)2·2H2O", "space_group": "P2_1/c", "share_of_atoms": 0.179, "formation_energy_eV_per_atom": -1.591, "structure_is_from": "the Materials Project"}], "energy_above_that_mixture_meV_per_atom": -2}, "measured": ["Measured at 301 K: a = 7.034 Å, b = 7.321 Å, c = 7.792 Å, α = 81.53°, β = 70.91° and γ = 88.21° (Essehli et al., Acta Crystallographica E, 2005; COD 2205614). The relaxed volume is 6.4% smaller. In the measured cell, the relaxed fractional coordinates put every atom but H within 0.20 Å of its measured place, and every H within 0.29 Å. A measured place of H is often rough, above all where it was found with X-rays, which hardly see H and put it too near the atom that it is bonded to.", "Measured: volume 9.62 Å³/atom (301 K, diffraction)."], "structure": {"cell": {"a": 6.944, "b": 7.146, "c": 7.697, "alpha": 80.06, "beta": 68.91, "gamma": 87.64}, "sites": [["N", "2i", 0.4232, 0.7896, 0.1945], ["H", "2i", 0.1035, 0.2058, 0.6652], ["H", "2i", 0.123, 0.3402, 0.8029], ["H", "2i", 0.2493, 0.4756, 0.0424], ["H", "2i", 0.3215, 0.8921, 0.173], ["H", "2i", 0.3675, 0.6584, 0.1956], ["H", "2i", 0.4389, 0.79, 0.3225], ["H", "2i", 0.4031, 0.2165, 0.4385], ["H", "2i", 0.4348, 0.1827, 0.9114], ["Ni", "1a", 0, 0, 0], ["P", "2i", 0.1445, 0.2325, 0.2719], ["P", "2i", 0.2709, 0.7157, 0.7355], ["O", "2i", 0.0439, 0.2335, 0.7941], ["O", "2i", 0.097, 0.7301, 0.6403], ["O", "2i", 0.1829, 0.1096, 0.1215], ["O", "2i", 0.2078, 0.1528, 0.436], ["O", "2i", 0.2473, 0.5189, 0.8514], ["O", "2i", 0.2554, 0.4298, 0.176], ["O", "2i", 0.2616, 0.8786, 0.8372], ["O", "2i", 0.4659, 0.7321, 0.5506]], "relaxed_in": "r²SCAN+U+rVV10 (U = 2.4 eV on Ni)", "before_relaxation": {"source": "a measured one from the Crystallography Open Database", "space_group": "P-1", "cell": {"a": 7.034, "b": 7.321, "c": 7.792, "alpha": 81.53, "beta": 70.91, "gamma": 88.21}, "sites": [["N", "2i", 0.4186, 0.7926, 0.2002], ["H", "2i", 0.107, 0.197, 0.674], ["H", "2i", 0.112, 0.309, 0.798], ["H", "2i", 0.229, 0.471, 0.061], ["H", "2i", 0.333, 0.872, 0.167], ["H", "2i", 0.382, 0.678, 0.194], ["H", "2i", 0.413, 0.801, 0.3154], ["H", "2i", 0.445, 0.219, 0.42], ["H", "2i", 0.456, 0.181, 0.877], ["Ni", "1a", 0, 0, 0], ["P", "2i", 0.1529, 0.2403, 0.2583], ["P", "2i", 0.2602, 0.7116, 0.7437], ["O", "2i", 0.0536, 0.2156, 0.7841], ["O", "2i", 0.0844, 0.7319, 0.6517], ["O", "2i", 0.1879, 0.118, 0.1112], ["O", "2i", 0.225, 0.168, 0.4168], ["O", "2i", 0.2459, 0.5167, 0.8443], ["O", "2i", 0.2485, 0.4351, 0.1698], ["O", "2i", 0.2493, 0.8609, 0.8588], ["O", "2i", 0.4451, 0.7364, 0.5639]]}}, "notes_on_the_results": {"notes": ["DFT reaches this structure both by itself and after a learned potential has taken the relaxation's first steps. No distortion of lower symmetry was looked for, except any that an order of spins or orbitals brings, so the crystal may be unstable against one.", "Another state ties with parallel spins, which are shown by convention.", "The lowest orders that were compared lie within 1 meV per magnetic atom of each other, so in this method the crystal would order only below about 10 K, if at all, unless other pairs of spins couple more strongly.", "Its volume ends 6% smaller than in the measured structure from which it began. The calculation leaves out thermal and zero-point expansion.", "Through its 6 O, Ni shares corners with 4 P. Through its 4 O, each P shares corners with 1 Ni and 1 P (P–O–P 130°). That count leaves out N.", "The strongest bonds, judged by their lengths, form separate NiH₈P₄O₁₆ and NH₄ groups, and the shortest contact between those is H–O at 1.45 Å. That joins two of one kind of part, and not parts of different kinds. Between atoms other than H it is O–O at 2.48 Å.", "The relaxed crystal is itself among the listed phases, one from the Materials Project, and the Materials Project or the COD lists a sample in its space group.", "The magnetic order is undecided, since the lowest states are too close to rank with confidence.", "The gap depends on the order: in r²SCAN+U+rVV10 and on the same k-points, another state, with opposed spins and no net moment, has a gap that is 0.06 eV wider.", "Occupations of the d shells' natural orbitals, out of 1 for each spin, with U = 2.4 eV on Ni: Ni, majority 1.00 × 4, 0.99 and minority 1.00 × 3, 0.12, 0.11.", "The band gap runs from the top of the valence bands at Γ in the majority spin to the bottom of the conduction bands at the zone-boundary point k = (0.5, 0, 0.5) in the other. The least direct gap within one spin lies at the zone-boundary point k = (0.5, 0, 0.5). Here k is in the reciprocal axes of the conventional cell."]}, "run_times": {"relaxation_and_ground_state": ["The learned potential PET-OMat, first guess at the structure, which DFT may not use (39 atoms): 19 s on 4 vCPUs (Intel Xeon).", "r²SCAN+U+rVV10 single point, 17 runs: from 8 s (39 atoms, 36 k-points, light settings) to 27 s (78 atoms, 18 k-points, spin-polarised, light settings) on 16 vCPUs (AMD EPYC), summing to 3.6 min.", "r²SCAN+U+rVV10 relaxation, 6 runs (spin-polarised): from 16 s (39 atoms, 36 k-points, 2 steps) to 63 s (78 atoms, 60 k-points, 2 steps) on 16 vCPUs (AMD EPYC), summing to 3.8 min.", "r²SCAN+U+rVV10 single point with band energies, 2 runs (39 atoms, 120 k-points, spin-polarised): 39 s (bands at 60 k-points) and 40 s (bands at 125 k-points) on 16 vCPUs (AMD EPYC).", "Together these used 2.4 vCPU-hours."]}}